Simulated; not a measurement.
{"property": "adsorption energy", "adsorbate": "SOCl2", "adsorbate_name": "thionyl chloride", "adsorbate_formula": "Cl2OS", "surface": "bare Rh(111)", "series": ["Adsorption of chlorinating gases on bare Rh(111), changing the gas", "Adsorption of compounds of S on bare Rh(111), changing the ligands", "Adsorption of SOCl2 on the close-packed faces of bare metals, changing the metal"], "definition": "The energy of the slab with one adsorbate, less those of the relaxed clean slab and the free adsorbate, so that a negative one means binding. It has no zero-point, thermal or spin–orbit term.", "method": "Plane-wave PAW DFT, with a dipole correction and Gaussian smearing of 0.2 eV, extrapolated to none. r²SCAN+rVV10 relaxed the slabs at a cutoff of 570 eV with a shifted 2×2 mesh, and their energies are single points with a Γ-centred 3×3 mesh. rev-vdW-DF2 and vdW-DF2 each relaxed the lowest structure and its references again, with no search of its own (so a looser form may be lower in it) and with the slab scaled to its own lattice, at 510 eV (570 for vdW-DF2). The free adsorbate is in a box, at Γ with 0.01 eV of smearing. The DFT code's cutoffs are the middle of a smooth edge, and its single points have its search for lower electronic states. The slab's runs have no spin, though r²SCAN+rVV10 would lower the clean one's free energy at this smearing by 0.10 eV by making it magnetic, which is probably an artefact.", "slab": "The slab was cut from the bulk crystal, with 4 atomic layers. The lowest 2 are held at the bulk's places. Its cell has 64 Rh, and one adsorbate on one side, which is 1.01 per nm².", "search": "The learned potential PET-MAD with D3 and another learned potential proposed poses from 208 starts and 48 further moves. DFT took a few steps in 8 trials, and went on to relax 5. The search was for the whole molecule, and didn't look for its reactions, whose products may lie much lower. Whichever whole structure was lowest was relaxed further, with a tolerance of 0.005 eV/Å, and 1 that then reacted was dropped, with any similar ones. Starts were put in contact, so a barrier may lie between the gas and a structure here.", "known_errors": "Against 21 measured energies of atoms, CH₃, CO and NO on late transition metals, most at a higher coverage than ours, r²SCAN+rVV10 failed our check. It missed them by 0.55 eV on average (23% of their mean), always binding too strongly, and changes between like cases by 0.14 eV (38%). The other methods' errors in the energies were 20% in rev-vdW-DF2, 8% in vdW-DF2 and 8% in RPBE. For CO and NO alone r²SCAN+rVV10's error was 51%, and it put CO on another site on 4 of 5 metals where it is measured on top. None of those adsorbates had Cl or S. Against the RPA on its own structures, on Cu, Ru, Mo and TiN, r²SCAN+rVV10 bound molecules more strongly by 0.42 eV on average (44%, in 38 cases), and atoms and radicals by 0.45 eV (12%, in 17). rev-vdW-DF2 did so by 21% and 13%. In 70 random cases, two searches that were at least as thorough as this one differed by over 0.05 eV in five (by up to 1.2 eV, or about 50%), and in a sixth only one of them found a minimum with the molecule whole. So a lower structure is missed in a few per cent or more. In 25 cases, 1.3 to 2 times the area moved the energy by 0.02 eV on average (1%), and 0.19 at most. On ten metallic faces two more held layers moved CO's and O's energies by 0.06 eV on average (2%), and by 0.13 at most.", "outcome": "Each start reacted when DFT relaxed it, or ended in or near a structure that reacted when it was relaxed further, so there is no value for the whole adsorbate. The rest is for the lowest product of those starts or of the same at other sites, which needn't be the lowest that there is.", "energy_of_that_product_eV": {"r²SCAN+rVV10": -6.22, "rev-vdW-DF2": -5.48, "vdW-DF2": -4.23}, "agreement": "The 3 functionals agree on the sign. They span 1.99 eV, or 32% of r²SCAN+rVV10's value.", "in_r²SCAN+rVV10": {"geometry": {"about": "A bond here is a distance within 0.4 Å of the sum of two covalent radii, or 0.3 Å with H.", "binding": "It is split into OS (bonded to the surface's Rh) and 2 × Cl (bonded to the surface's Rh). Within the adsorbate 2 S–Cl bonds opened.", "bonds_to_the_surface": {"adsorbate S (which had bonds to 2 Cl and 1 O) to surface Rh": {"ang": [2.19, 2.19, 2.19], "bond_index_ICOBI": [0.53, 0.53, 0.53]}, "adsorbate Cl (which had bonds to 1 S) to surface Rh": {"ang": [2.4, 2.41, 2.42, 2.43, 2.44, 2.44], "bond_index_ICOBI": [0.28, 0.27, 0.27, 0.26, 0.26, 0.25]}}, "height_of_its_lowest_S_over_the_outermost_Rh_ang": 1.56, "its_most_changed_bonds_free_and_adsorbed_ang": {"S–O": [[1.437, 1.46]]}, "largest_move_in_the_slab_but_for_H_ang": {"Rh": 0.12}, "shortest_distance_to_its_periodic_images_ang": 4.6}, "rVV10's_term_within_the_whole_eV": -0.6, "bader_charges_e": {"net_on_the_adsorbate's_atoms": -1.01, "at_its_closest_bonds_before_and_after": {"adsorbate S (which had bonds to 2 Cl and 1 O)": [1.76, 0.97], "adsorbate Cl (which had bonds to 1 S)": [-0.27, -0.4], "surface Rh": [-0.06, 0.03]}}, "dipole_of_the_free_adsorbate_debye": 1.26, "work_function_clean_and_covered_eV": [5.23, 5.63], "d_band_centre_of_the_clean_site_from_the_fermi_level_eV": {"Rh": -1.91}, "other_relaxed_structures": [{"binding": "It is split into OS (bonded to the surface's Rh) and 2 × Cl (bonded to the surface's Rh). Within the adsorbate 2 S–Cl bonds opened.", "energy_from_the_same_zero_eV": -6.12}], "structure": {"about": "In Å, from the slab's nearest atom, with z along the outward normal.", "cell_ang": [[10.714, 0.0, 0.0], [-5.357, 9.279, 0.0], [0.0, 0.0, 27.0]], "adsorbate": ["S -1.36 0.81 1.51", "O -1.35 0.79 2.97", "Cl -2.73 -3.09 1.79", "Cl 2.68 1.59 1.79"], "nearest_atoms_of_the_slab": ["Rh 0.00 0.00 0.00", "Rh -2.76 0.04 0.01", "Rh -1.39 2.42 0.02", "Rh -2.71 -4.61 -0.06", "Rh 4.03 2.36 -0.05", "Rh -4.09 -2.27 -0.03", "Rh 2.66 -0.01 -0.04", "Rh 1.30 2.39 -0.05", "Rh -1.33 -2.31 -0.05", "Rh -4.08 2.37 -0.08", "Rh 5.34 0.02 -0.07", "Rh -5.43 -4.60 -0.07", "Rh 0.01 -4.61 -0.08", "Rh -1.37 0.80 -2.24"]}}, "as_the_other_functionals_relaxed_it": {"rev-vdW-DF2": {"lattice_longer_by_percent": 0.6, "bond_from_its_S_to_Rh_ang": 2.21}, "vdW-DF2": {"lattice_longer_by_percent": 4.3, "bond_from_its_S_to_Rh_ang": 2.28}}, "orbital_levels_from_the_vacuum_eV": {"about": "An empty level within 1.2 eV of the vacuum is left out.", "r²SCAN+rVV10": {"free_adsorbate": {"highest_filled": -7.91, "lowest_empty": -3.48}}}, "runs_below": "They are those on the slab with its adsorbate, and any that ran out of memory. The references' had like inputs, and are left out with their warnings. The first steps were stopped after six on purpose, which the DFT code can call a failure.", "run_times": ["relaxations with a learned potential, and not DFT (68 atoms): 18 s on one shared H100.", "search for poses with the learned potential PET-MAD-S 1.6.0 and D3 (68 atoms): 774 s on 16 vCPUs (AMD EPYC).", "r²SCAN+rVV10 first steps from several poses in the DFT code, 3 runs (68 atoms): 215 to 575 s each on 8 vCPUs (AMD EPYC, Intel Xeon).", "r²SCAN+rVV10 relaxation, 4 runs (68 atoms): 94 to 811 s each on 8 vCPUs (AMD EPYC, Intel Xeon).", "r²SCAN+rVV10 forces at displaced structures, for vibrations, in the DFT code (68 atoms): 2,393 s on 8 vCPUs (AMD EPYC).", "r²SCAN+rVV10 single point, 4 runs (68 atoms): 250 to 897 s each on 8 vCPUs (AMD EPYC, Intel Xeon).", "rev-vdW-DF2 relaxation (68 atoms): 598 s on 8 vCPUs (Intel Xeon).", "rev-vdW-DF2 single point (68 atoms): 92 s on 8 vCPUs (AMD EPYC).", "vdW-DF2 relaxation (68 atoms): 605 s on 8 vCPUs (Intel Xeon).", "vdW-DF2 single point (68 atoms): 142 s on 8 vCPUs (AMD EPYC)."]}